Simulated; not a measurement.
{"formula": "Y2IrZn16", "space_group": "R3m", "property": "optical response and colour of a metal", "method": {"name": "r²SCAN", "program": "dft", "known_error": "In our tests on 21 metals, its reflectance near 633 nm missed the measured one by 4 percentage points in the median, but by 19 to 28 in copper, TiN and AuAl₂, and in an earlier test by 38 in VN."}, "notes": ["The spectrum is that of independent particles, without local fields or spin–orbit coupling. The free electrons' damping isn't calculated, but taken as 0.1 eV. The transitions between bands are smeared by 0.1 eV, and their lifetimes, which would smooth peaks and dips, are left out.", "A reflectance is a flat surface's at normal incidence, and the colour is that of its mirror reflection in daylight. They and ε are means over polarisations. The film is free-standing and has that mean ε, and the sunlight is AM1.5G. The sphere is far smaller than the wavelength, and a value for a range is a mean over photon energy.", "The lowest plasmon is taken as the first energy at which ε₁ rises through zero with an ε₂ under 2, or under 5 if that zero is sharp. The strongest peak of energy loss can lie far higher. Over 8 eV ε₁ often grazes zero, so the plasmon can be many eV wide, and another zero could have counted. Its energy hasn't been tested against measurement."], "values": {"unscreened_plasma_energy_of_free_electrons_eV": 3.18, "least_unscreened_plasma_energy_over_polarisations_eV": 3.0, "polarisation_of_plasmon_and_onset": "along c", "lowest_plasmon_eV": 13.56, "interband_onset_eV": null, "reflectance_percent": {"450 nm": 58, "550 nm": 56, "633 nm": 59, "650 nm": 61}, "permittivity_at_633_nm": {"ε1": -5.6, "ε2": 19}, "interband_ε2": {"0.5 eV": 122, "0.75 eV": 70, "1 eV": 55, "1.25 eV": 36, "1.5 eV": 26, "2 eV": 19, "3 eV": 15, "5 eV": 8.1}, "plasmonic_quality_−ε1/ε2_at_633_nm": 0.29, "colour_CIELAB": {"L*": 80, "a*": 1, "b*": -1, "C*": 1}, "sunlight_absorbed_by_an_opaque_piece_percent": 35, "daylight_through_a_10_nm_film_percent": 22, "width_of_hyperbolic_range_eV": 0.0, "absorption_of_a_small_sphere_in_water_um2_per_um3": {"400 to 700 nm": 14, "700 to 1350 nm": 4.2}, "mean_interband_ε2_from_800_to_2500_nm": 56}, "structure": {"cell": {"a": 8.854, "c": 12.953}, "sites": [["Y", "3a", 0, 0, 0], ["Y", "3a", 0, 0, 0.3319], ["Ir", "3a", 0, 0, 0.5609], ["Zn", "3a", 0, 0, 0.762], ["Zn", "9b", 0.1642, 0.8358, 0.4931], ["Zn", "9b", 0.1653, 0.8347, 0.1457], ["Zn", "9b", 0.1721, 0.8279, 0.8432], ["Zn", "18c", 0.0455, 0.3784, 0.3256]], "relaxed_in": "r²SCAN", "starting_structure": "a calculated one from the Alexandria database"}, "ground_state": {"method": "r²SCAN", "program": "dft", "energy_above_hull_meV_per_atom": 14, "magnetic_order": "none"}, "notes_on_the_results": {"notes": ["The free electrons' plasma energy is 3.18 eV (3.0 across c and 3.5 along c). The plasmon is given for light polarised along c, where the crystal conducts best. With the transitions between bands, the lowest plasmon lies at 13.56 eV, where that polarisation's ε₁ rises through zero and ε₂, with the free electrons' part, is 0.77.", "For light polarised along c, the ε₂ of the transitions between bands is already over 1 at 0.3 eV, the lowest energy that is looked at, so no onset is given. A clear window, in which it stays under 1 just above the plasmon, is looked for only where the plasmon lies under 5 eV.", "At 633 nm, depending on the polarisation, it reflects 57% across c and 64% along c, a contrast of 8 points by the unrounded values.", "The absorption of a small sphere of it in water has no strong, clear peak between 0.5 and 5 eV, but rises to 62 μm² per μm³ by 5 eV. The sphere's plasmon needs ε₁ near −3.5 and a small ε₂."]}, "run_times": {"this_property": ["r²SCAN single point with independent-particle optics (19 atoms, 200 k-points, 221 bands, k·p interpolation between the k-points): 5.6 min on 4 vCPUs (Intel Xeon)."]}}